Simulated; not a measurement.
{"formula": "Ti6AuZn5", "space_group": "Cmmm", "property": "magnetic ground state among collinear orders", "method": {"name": "r²SCAN", "program": "dft", "known_error": "On metals with no moment on V to Ni or in an f shell in our tests, it told rightly whether a magnet has a net moment or is an antiferromagnet in 4 of 7, gave moments to 7 of 18 that have no magnetic order, and made weak magnets' moments several times too large. Its competing phases and elements may have used any of our builds. Put on one zero, their energies agreed within 0.13 meV per atom in nine of ten, but about one magnetic run in fifty ended in another state."}, "notes": ["The moments are spins alone, and a site's is that within a sphere whose radius is about 0.4 of its atom's shortest bond.", "A label such as Ti1 counts that element's sites, in the structure's order.", "The values with spin–orbit coupling rest on a further run, with no atom moved and the spins started along c. All the others leave it out.", "r²SCAN can give a metal moments that are too large, or that the real one lacks, and can choose the wrong order."], "caution": "Some of these results are doubtful; see the notes after them.", "structure": {"cell": {"a": 3.979, "b": 11.967, "c": 7.869}, "sites": [["Ti", "4k", 0, 0, 0.2541], ["Ti", "8n", 0, 0.3324, 0.2534], ["Au", "2b", 0.5, 0, 0], ["Zn", "2c", 0.5, 0, 0.5], ["Zn", "4i", 0, 0.1662, 0], ["Zn", "4j", 0, 0.1666, 0.5]], "relaxed_in": "r²SCAN", "starting_structure": "a calculated one from the Alexandria database"}, "values": {"magnetic_order": "antiferromagnetic", "kind_of_order_is_decided_in_this_method": true, "net_moment_μB_per_formula_unit": 0.0, "site_moments_μB": {"Ti1": [0.75, -0.75], "Ti2": [0.74, -0.74]}, "with_spin_orbit": {"sizes_of_spin_moments_μB": {"Ti": 0.73}}, "without_it_on_the_same_k_points": {"sizes_of_spin_moments_μB": {"Ti": 0.73}}, "list_of_orders": [{"order": "the ground state's order (spins opposed in none of the Ti2–Ti2 pairs at 2.81 Å, none of the Ti1–Ti2 pairs at 2.83 Å, none of the Ti1–Ti1 pairs at 3.86 Å, all of the Ti2–Ti2 pairs at 3.97 Å, none at 3.99 Å and none at 4.02 Å)", "energy_meV_per_magnetic_atom": -3.9}, {"order": "spins opposed in none of the Ti2–Ti2 pairs at 2.81 Å, none of the Ti1–Ti2 pairs at 2.83 Å, all of the Ti1–Ti1 pairs at 3.86 Å, all of the Ti2–Ti2 pairs at 3.97 Å, none at 3.99 Å and none at 4.02 Å", "energy_meV_per_magnetic_atom": -3.5}, {"order": "spins opposed in none of the Ti2–Ti2 pairs at 2.81 Å, none of the Ti1–Ti2 pairs at 2.83 Å, all of the Ti1–Ti1 pairs at 3.86 Å, none of the Ti2–Ti2 pairs at 3.97 Å, none at 3.99 Å and none at 4.02 Å", "energy_meV_per_magnetic_atom": -1.8}, {"order": "parallel spins", "energy_meV_per_magnetic_atom": 0}, {"order": "spins opposed in all of the Ti2–Ti2 pairs at 2.81 Å, none of the Ti1–Ti2 pairs at 2.83 Å, none of the Ti1–Ti1 pairs at 3.86 Å, none of the Ti2–Ti2 pairs at 3.97 Å, none at 3.99 Å and none at 4.02 Å", "energy_meV_per_magnetic_atom": 21}]}, "ground_state": {"method": "r²SCAN", "program": "dft", "energy_above_hull_meV_per_atom": 18}, "notes_on_the_results": {"notes": ["By their coarse meshes of k-points, the list's energies can be several meV off.", "The crystal's relaxation moved far from the starting structure.", "Spins are parallel out to 3.88 Å, and opposed in 1/3 of the Ti2–Ti2 pairs at 3.98 Å and in all of the Ti1–Ti1 pairs at 4.00 Å. The spins form (001) layers 4.0 Å apart, two up and two down.", "This is the lowest state found from 48 collinear starts. The list's distances and energies, per Ti, are from rougher runs with fewer k-points, on one structure close to the final one. With the two compared states relaxed and with the full k-points, this state lies 5.0 meV per Ti below parallel spins. The list leaves out further states, from +42 up."]}}